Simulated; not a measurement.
{"formula": "Ag4Ni3Sb2O10", "space_group": "C2/m", "property": "magnetic ground state among collinear orders", "method": {"name": "r²SCAN+U (U = 2.4 eV on Ni)", "program": "dft", "known_error": "On oxides and halides with a U in our tests, it told rightly whether a magnet has a net moment or is an antiferromagnet in 158 of 184, missed measured ordered moments by 0.3 μB on average, and gave an order to 10 of 11 that really have none. Its competing phases and elements may have used any of our builds. Put on one zero, their energies agreed within 0.13 meV per atom in nine of ten, but about one magnetic run in fifty ended in another state."}, "notes": ["The moments are spins alone, and a site's is that within a sphere whose radius is about 0.4 of its atom's shortest bond.", "A label such as Ni1 counts that element's sites, in the structure's order.", "The values with spin–orbit coupling rest on a further run, with no atom moved and the spins started along c. All the others leave it out.", "In our tests on oxides of divalent Mn or Ni, the gap in r²SCAN with a U was mostly too narrow, by up to 1.8 eV."], "caution": "Some of these results are doubtful; see the notes after them.", "structure": {"cell": {"a": 5.312, "b": 15.271, "c": 6.505, "beta": 105.9}, "sites": [["Ag", "4g", 0, 0.1002, 0], ["Ag", "4g", 0, 0.3019, 0], ["Ni", "2c", 0, 0, 0.5], ["Ni", "4h", 0, 0.1999, 0.5], ["Sb", "4h", 0, 0.3992, 0.5], ["O", "4i", 0.3996, 0, 0.6651], ["O", "8j", 0.1065, 0.3039, 0.334], ["O", "8j", 0.1238, 0.1, 0.3352]], "relaxed_in": "r²SCAN+U (U = 2.4 eV on Ni)", "starting_structure": "a guess, made by putting other elements into another crystal's structure, and relaxing or resizing it with learned potentials"}, "values": {"magnetic_order": "antiferromagnetic", "kind_of_order_is_decided_in_this_method": true, "net_moment_μB_per_formula_unit": 0.0, "site_moments_μB": {"Ni1": [1.69, -1.69], "Ni2": [1.69, -1.69], "O1": [0.04, -0.04], "O2": [0.07, -0.07, 0.0], "O3": [0.08, -0.08]}, "with_spin_orbit": {"sizes_of_spin_moments_μB": {"Ni": 1.69}}, "without_it_on_the_same_k_points": {"sizes_of_spin_moments_μB": {"Ni": 1.69}}, "list_of_orders": [{"order": "the ground state's order (spins opposed in none of the Ni1–Ni2 pairs at 3.05 Å, half of the Ni2–Ni2 pairs at 3.07 Å and 3/4 at 6.50 Å)", "energy_meV_per_magnetic_atom": -3.2}, {"order": "spins opposed in none of the Ni1–Ni2 pairs at 3.05 Å, half of the Ni2–Ni2 pairs at 3.07 Å and 1/4 at 6.50 Å", "energy_meV_per_magnetic_atom": -3.0}, {"order": "spins opposed in all of the Ni1–Ni2 pairs at 3.05 Å, none of the Ni2–Ni2 pairs at 3.07 Å and all at 6.50 Å", "energy_meV_per_magnetic_atom": -1.6}, {"order": "parallel spins", "energy_meV_per_magnetic_atom": 0}]}, "ground_state": {"method": "r²SCAN+U", "program": "dft", "energy_above_hull_meV_per_atom": 0}, "notes_on_the_results": {"notes": ["By their coarse meshes of k-points, the list's energies can be several meV off.", "Spins are opposed in half of the Ni2–Ni2 pairs at 3.07 Å.", "This is the lowest state found from 14 collinear starts. The list's distances and energies, per Ni, are from rougher runs with fewer k-points, on the structure relaxed from parallel spins. With the full k-points, and relaxed only where that promised a gain, this state lies 3.2 meV per Ni below parallel spins. Relaxing this order promised next to no gain, so its structure is the one to which the parallel start relaxed. The list leaves out further states, from −1.1 up."]}}